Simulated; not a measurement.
{"film": "amorphous Ga–Zn oxide (Ga:Zn = 1:2)", "defect": "an added O₂ molecule", "series": "O₂ molecules in amorphous Ga–Zn oxide (Ga:Zn = 1:2), from site to site", "method": "Plane-wave PAW DFT in our DFT code, at the one k-point (¼, ¼, ¼) and at the film's own fixed lattice. r²SCAN found the structures, with the middle of a smooth cutoff at 330 eV in the searches and then at 540 eV. HSE06, DD-PBE0 and HISS are single points at those structures, at 510 eV. DD-PBE0 has 1/ε∞ = 0.302 of exact exchange, by the film's calculated ε∞, and HISS is a double range-separated hybrid. An even number of electrons was relaxed without spin, and then tested for a lower magnetic state in r²SCAN, but not in the hybrids. \"HSE06, relaxed\" is no single point, but has each structure converged again in HSE06. At each charge DFT relaxed starting structures about the site. Where a first round of those gave a form of the wanted sort, with an even number of electrons, a learned potential proposed more. The lowest form of that sort was taken, which needn't be the lowest in the cell. Where hops were searched, it then settled, step by step, into any lower minimum that it reaches with its charge kept, either over less than 0.2 eV or, if that minimum is no hop away, by a way no higher than its lowest hop. The film wasn't annealed about it. The two added O stay bonded: as a molecule at 0, a superoxide at −1 and a peroxide at −2. Unlike other even forms, the molecule was relaxed with spin, as a triplet, and has to keep at least 1.4 of its spin of 2 on its own atoms. Two separate added O may lie lower, and so may the charge −4, as two oxide ions. The first starts lay within about 3.5 Å of the chosen O, and were followed wherever they relaxed to. No dispersion correction was added, which would lower a molecule's energy in the film. Its turning and rattling are treated as harmonic vibrations, which is crude in a wide void. A hop moves the defect by over 1.5 Å, or changes which anions are bonded to each other. It keeps its charge all the way, and in r²SCAN has a barrier back of at least 0.15 eV. Ways on which the charge leaves for a band weren't aimed at, and don't count. A hop may only cross the void that it's in, and leaving that can take several times as much, so the lowest doesn't show how mobile it is. It starts beside its cell's widest void, so the barriers to leaving that are probably higher than those between narrower places. Only the triplet's moves to other voids were aimed at, and at most sites only to those in which the molecule has at least 1.6 of its spin. That shuts out narrow voids, and any where it shares its spin with the film's O. A way counts if it keeps 1.4 at every minimum, though it may have less at a saddle. Splitting, or bonding to the film's O as a singlet, may be easier. A hop's barrier is r²SCAN's highest saddle over the start, with no zero-point energy or correction for images. Where it has several, those within 0.1 eV of that one were tested too, and some lower ones, as where its prefactor is large. Its rate adds the waiting time over any of them that lengthens the wait by a quarter or more in some method. An untested one may still be the slowest. A rate is along that one way, and counts no time in any minimum but the start. A hop's end may fall further. A single hop may be undone, so these aren't the activation energies of diffusion. Climbing-image nudged elastic bands (NEBs) ran towards the likeliest neighbouring minima. A saddle was sought at each hump, and any that converged was relaxed down both sides, until saddles, or NEBs with no hump, joined the two ends, or a few rounds had run. The lowest hops found are given, with each sort of end in turn. Rates are from harmonic transition-state theory with quantum modes and no thermal expansion, times Skodje and Truhlar's tunnelling factor for a parabolic barrier. A prefactor is one saddle's rate divided by exp(−barrier/kT), so it includes the zero-point energy, which the barrier leaves out. Every method's rate has r²SCAN's prefactor, in which any other mode within 15 cm⁻¹ of zero counts as 15. The modes are the whole cell's, at the lower cutoff. Structures and charges are r²SCAN's. A way that was still unjoined after a few rounds of NEBs was dropped, unless those put it under every joined hop, in which case more were run. In, Ga and Zn count as bonded to O, F or N within 2.65, 2.35 and 2.5 Å, and to Cl within 0.35 more. Two anions are bonded within 2.1 Å, or 2.3 with Cl. A metal's count of O leaves out an added O₂. Its bond to O is broken or made if it passes that length by 0.15 Å on both sides.", "film's_making": "The film is modelled by 7 cubic, periodic and stoichiometric cells of 156 atoms, with no surface and no hydrogen of their own. A learned potential cooled each from a melt, at 30 K/ps from 1,900 to 700 K, at no pressure. Most compositions were cooled more slowly, but those like this one then tend to crystallise. 1 more of this film's cells was dropped for beginning to crystallise. r²SCAN relaxed the cells to zero pressure, though a cube keeps a shear stress of about 1 GPa, and aged them: it put a vacancy (neutral, and +2) or a proton at each O, or a hydride beside each metal atom, relaxed, undid that and relaxed again, and kept any form that was over 0.04 eV lower with no O–O or metal–metal bond. A wider search can still find lower ones. A sputtered or ALD film isn't made so, and its structure may differ.", "known_errors": "At 14 sites of seven such defects in two compositions, r²SCAN's search was repeated with about twice the starts and paths. Two, of F and Cl in an O's place, found lower starts and hadn't ended. Of the others' 14 lowest barriers, eight stayed within 0.05 eV, and six fell, by 3 to 23%, so a lower hop is often missed. Converged again in cells four times as large, in r²SCAN at the lower cutoff, 13 barriers moved by 0.06 eV (root mean square; 4% of their mean), and one of them by about 20%. Another, which moves 26 atoms, didn't converge there. At the same structures, 94 r²SCAN barriers, none of them O₂'s, differed in VASP by 0.05 eV (root mean square; 4% of their mean), and the oxide ion's by 9%. Against the RPA at the same structures, 131 barriers of F, Cl, N₂ and the oxide ion differed by 8% in r²SCAN, 4% in HSE06, 5% in DD-PBE0 and 14% in HISS (root mean squares, over their mean of 1.3 eV). These defects' prefactors weren't tested, and nor was the harmonic approximation.", "lab_check": "We know of no measured barrier or rate that is surely this defect's, so these values are unchecked.", "cell": {"atoms": "Ga24 Zn48 O84", "side_Å": 12.56, "film's_density_g/cm³": 5.14}, "site": "cell 1, site 110, an O that was chosen beside its cell's widest void", "charges": [{"charge": "0", "start": {"it_is": "a triplet O₂ molecule", "bonds": ["O–O at 1.208 Å"], "its_anions": [{"atom": "O", "its_metals_(and_how_many_O_each_has)": "none", "Bader_charge_e": -0.08, "spin": 0.91}, {"atom": "O", "its_metals_(and_how_many_O_each_has)": "none", "Bader_charge_e": 0.02, "spin": 0.99}]}, "other_charges'_lowest_forms,_with_electrons_at_the_conduction_edge": {"−1": {"away_Å": 0.7, "over_this_start,_with_that_move_but_no_barrier_eV": {"r²SCAN": -0.41, "HSE06": -0.71, "DD-PBE0": -1.23, "HISS": -1.17, "HSE06, relaxed": -0.74}}, "−2": {"away_Å": 1.0, "over_this_start,_with_that_move_but_no_barrier_eV": {"r²SCAN": -0.68, "HSE06": -1.18, "DD-PBE0": -2.21, "HISS": -2.04, "HSE06, relaxed": -1.22}}}, "search": "24 relaxations at neighbouring places, 6 NEBs and 4 saddles, some of which may be the same", "hops": [{"hop": "O₂ moves to another place", "its_move_Å": 4.1, "saddles_on_the_way": 1, "film's_change": {"furthest_move": "O by 4.62 Å", "move_over_0.5_Å": "3 O and 2 Zn", "bonds_broken": "1 Zn–O", "bonds_made": "2 Zn–O"}, "saddle": {"its_unstable_mode_moves_most": "O", "bonds": ["O–O at 1.254 Å"], "its_anions": [{"atom": "O", "its_metals_(and_how_many_O_each_has)": "Zn at 2.31 Å (4 O)", "Bader_charge_e": -0.09, "spin": 0.88}, {"atom": "O", "its_metals_(and_how_many_O_each_has)": "Zn at 2.28 Å (3 O), Zn at 2.31 Å (4 O)", "Bader_charge_e": -0.24, "spin": 0.67}], "moving_O's_metals": "Zn at 2.28 Å (3 O), Zn at 2.31 Å (4 O)", "atoms_within_3.5_Å_of_the_moving_O_xyz": "O 0.00 0.00 0.00; O 0.26 0.53 1.10; Zn 0.57 2.02 -0.90; Zn 2.13 -0.85 -0.25; O 2.22 1.15 -0.53; O -0.54 -1.26 2.32; Zn -1.81 0.16 2.05; O -1.98 1.71 0.91; O 1.07 -2.55 -0.53; Zn -0.14 -2.64 1.07; O -0.40 1.45 -2.49; Zn -1.67 -0.01 -2.59; O -3.02 -0.47 -1.27; O 2.60 -1.12 1.75", "imaginary_wavenumber_cm⁻¹": 48}, "end": {"it_is": "a triplet O₂ molecule", "bonds": ["O–O at 1.241 Å"], "its_anions": [{"atom": "O", "its_metals_(and_how_many_O_each_has)": "Zn at 2.15 Å (4 O), Zn at 2.20 Å (4 O)", "Bader_charge_e": -0.23, "spin": 0.7}, {"atom": "O", "its_metals_(and_how_many_O_each_has)": "Zn at 2.33 Å (4 O)", "Bader_charge_e": -0.17, "spin": 0.75}]}, "end_over_the_start_eV": {"r²SCAN": 1.87, "HSE06": 2.36, "DD-PBE0": 2.44, "HISS": 2.57, "HSE06, relaxed": 2.29}, "barrier_eV": {"r²SCAN": 2.27, "HSE06": 2.67, "DD-PBE0": 2.74, "HISS": 2.89, "HSE06, relaxed": 2.59}, "barrier's_range_across_methods": {"eV": 0.62, "percent_of_their_mean": 24}, "zero-point_change_eV": -0.01, "rates": {"100 °C": {"prefactor_THz": 0.061, "log10_of_the_rate_per_second": {"r²SCAN": -19.8, "HSE06": -25.3, "DD-PBE0": -26.2, "HISS": -28.2, "HSE06, relaxed": -24.2}, "range_in_decades": 8.4}, "250 °C": {"prefactor_THz": 0.05, "log10_of_the_rate_per_second": {"r²SCAN": -11.1, "HSE06": -15.0, "DD-PBE0": -15.7, "HISS": -17.1, "HSE06, relaxed": -14.2}, "range_in_decades": 6.0}, "400 °C": {"prefactor_THz": 0.046, "log10_of_the_rate_per_second": {"r²SCAN": -6.3, "HSE06": -9.3, "DD-PBE0": -9.8, "HISS": -11.0, "HSE06, relaxed": -8.7}, "range_in_decades": 4.7}}}], "barriers_of_the_other_hops_that_were_found,_in_r²SCAN_at_the_lower_cutoff_eV": [3.16], "notes": ["It also shifts to and from a neighbouring place, over less than 0.2 eV and with too low a barrier back to count as a hop.", "In r²SCAN, HSE06, DD-PBE0, HISS and relaxed HSE06, another charge's lowest form lies under the top of every hop that was found, so it may sooner change its charge in a film that has free electrons. Doing so in place may take more."]}], "note_on_the_runs": "A run of rough relaxations has up to four, with the time of all and the steps of the longest.", "run_times": ["rough r²SCAN relaxations of a search, in our DFT code, 6 runs (158 atoms): 857 to 1,092 s each on 8 vCPUs (AMD EPYC).", "rough r²SCAN bands, with their saddles and descents, in our DFT code, 6 runs (158 atoms): 549 to 5,112 s each on 8 vCPUs (AMD EPYC, AMD EPYC 9755, Intel Xeon).", "r²SCAN saddle search and single point, in our DFT code (158 atoms): 554 s on 16 vCPUs (AMD EPYC).", "single points in HSE06, DD-PBE0, HISS, with the search for lower states, in our DFT code, 2 runs (158 atoms): 285 to 303 s each on one H100.", "HSE06 saddle search and single point, in our DFT code (158 atoms): 170 s on one H100.", "r²SCAN relaxation and single point, in our DFT code (158 atoms): 343 s on 16 vCPUs (AMD EPYC).", "HSE06 relaxation and single point, in our DFT code (158 atoms): 102 s on one H100.", "the whole cell's rough r²SCAN force constants, by finite differences, in our DFT code, 2 runs (158 atoms): 267 to 277 s each on one H100."]}